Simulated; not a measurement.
{"formula": "SrZn(SeO4)2", "space_group": "R-3", "property": "Seebeck coefficient against doping and temperature", "of": {"carriers": "holes"}, "method": {"name": "Boltzmann equation at a constant relaxation time, on HSE06's bands with spin–orbit coupling, as our own script fitted them to its levels and r²SCAN's", "program": "The DFT code and BoltzTraP2 26.3.1", "known_error": "In our only tests with gaps over 1 eV in r²SCAN, on three oxides and TiCoSb, whose gaps reach 2.2 eV, it fell short of all 14 measured coefficients, typically by a third."}, "notes": ["BoltzTraP2 interpolated the bands from 204 k-points that symmetry leaves distinct, and misses further points near the edges by about 1 meV.", "Each mass is that of one parabolic band with as many holes and the same conductivity or Seebeck coefficient.", "The values without an axis are for grains of all orientations side by side.", "While one sign of carrier conducts, the coefficient depends on how the relaxation time changes with energy, and not on its length. The second set of values has scattering in proportion to the density of states, which in doped crystals missed measurements by more, nearly always falling short, and sometimes had the wrong sign.", "Doping only moves the Fermi level in the static crystal's bands, which is crude at 10²¹ per cm³. Phonon drag and polarons are left out, and whether the crystal can be so doped or so heated isn't calculated.", "The remaining notes are on the crystal's structure and ground state.", "The gap in r²SCAN is typically 20 to 30% too narrow, by our tests."], "caution": "Some of these results are doubtful; see the notes after them.", "values": {"net_doping_per_cm3": [1e+18, 1e+19, 1e+20, 1e+21], "seebeck_coefficient_microvolt_per_K": {"300 K": [816, 618, 420, 224], "600 K": [874, 676, 477, 279], "900 K": [902, 703, 505, 306]}, "seebeck_coefficient_with_scattering_by_density_of_states_microvolt_per_K": {"300 K": [770, 572, 376, 194], "600 K": [862, 663, 465, 270], "900 K": [896, 697, 499, 301]}, "seebeck_coefficient_by_axis_microvolt_per_K": {"a": {"300 K": [808, 610, 412, 215], "600 K": [864, 665, 467, 268], "900 K": [894, 696, 497, 299]}, "c": {"300 K": [838, 640, 442, 247], "600 K": [895, 697, 498, 300], "900 K": [915, 717, 518, 319]}}, "conductivity_over_relaxation_time_1e18_per_ohm_m_s": {"300 K": [0.0053, 0.053, 0.53, 5.0], "600 K": [0.0039, 0.039, 0.39, 3.8], "900 K": [0.0032, 0.032, 0.32, 3.1]}, "conductivity_over_relaxation_time_by_axis_1e18_per_ohm_m_s": {"a": {"300 K": [0.0058, 0.058, 0.57, 5.4], "600 K": [0.0039, 0.039, 0.39, 3.8], "900 K": [0.0031, 0.031, 0.3, 3.0]}, "c": {"300 K": [0.0044, 0.044, 0.44, 4.3], "600 K": [0.0039, 0.039, 0.39, 3.9], "900 K": [0.0035, 0.035, 0.35, 3.4]}}, "fermi_level_below_the_valence_band_top_eV": {"300 K": [-0.18, -0.12, -0.06, 0.0], "600 K": [-0.42, -0.31, -0.19, -0.06], "900 K": [-0.68, -0.5, -0.32, -0.14]}, "conductivity_mass_in_electron_masses": {"300 K": [5.3, 5.3, 5.3, 5.6], "600 K": [7.2, 7.2, 7.2, 7.4], "900 K": [8.8, 8.8, 8.8, 9.0]}, "seebeck_mass_in_electron_masses": {"300 K": [12, 12, 12, 12], "600 K": [9.5, 9.5, 9.5, 9.3], "900 K": [7.9, 7.9, 7.8, 7.7]}, "highest_power_factor_over_relaxation_time_1e10_W_per_m_K2_s": {"300 K": 25, "600 K": 30, "900 K": 29}, "doping_at_that_power_factor_per_cm3": {"300 K": 1e+21, "600 K": 1e+21, "900 K": 1e+21}, "seebeck_coefficient_at_that_power_factor_microvolt_per_K": {"300 K": 224, "600 K": 279, "900 K": 306}, "gap_of_these_bands_eV": 5.31}, "structure": {"cell": {"a": 4.951, "c": 21.732}, "sites": [["Sr", "3a", 0, 0, 0], ["Zn", "3b", 0, 0, 0.5], ["Se", "6c", 0, 0, 0.2451], ["O", "6c", 0, 0, 0.321], ["O", "18f", 0.0002, 0.3202, 0.2242]], "relaxed_in": "r²SCAN", "starting_structure": "a calculated one from the Alexandria database"}, "ground_state": {"method": "r²SCAN", "program": "dft", "energy_above_hull_meV_per_atom": 51, "magnetic_order": "none"}, "notes_on_the_results": {"notes": ["The holes are so heavy that they may hop rather than move in bands, which the calculation assumes.", "The bands are r²SCAN's, corrected by a fit to HSE06's own levels at 41 k-points. Near the edges the fit misses a point that is left out of it by about 5 meV, on average.", "The bands have a gap of 5.31 eV, against a gap of 3.97 eV in r²SCAN with spin–orbit coupling.", "Within 0.3 eV of their top, the valence bands have maxima at the zone-boundary point k = (0, 0, 1.5) (one valley), at a point near k = (0.61, −0.37, 0.8) (2 valleys, 0.01 eV lower), at the zone-boundary point k = (0, 0, 1.5) (one valley, 0.01 eV lower) and at a point near k = (0.56, −0.3, 1.32) (6 valleys, 0.19 eV lower). Here k is in the reciprocal axes of the conventional cell. Valleys with a barrier of under 15 meV between them count as one.", "The highest power factor is sought among the dopings of 10¹⁷ to 10²¹ per cm³ that give the coefficient the carriers' own sign, and leave the Fermi level within 0.5 eV of the gap. At 300, 600 and 900 K it is still rising at one of those limits."]}, "run_times": {"this_property": ["r²SCAN+SOC single point with band energies, 6 runs (12 atoms, 81 k-points): from 7 s (bands at 5 k-points) to 44 s (bands at 100 k-points) on 16 vCPUs (Intel Xeon), summing to 1.9 min.", "Gaussian-process model of a hybrid's correction to the bands, 3 runs: 3 s each on 4 vCPUs (Intel Xeon), summing to 9 s.", "HSE06+SOC single point with band energies, 2 runs (12 atoms, 25 k-points, light settings): 1.8 min (bands at 16 k-points) and 1.8 min (bands at 20 k-points) on 16 vCPUs (Intel Xeon).", "BoltzTraP2, band interpolation and Boltzmann transport (12 atoms, 11 bands, 204 irreducible k-points): 11 s on 4 vCPUs (Intel Xeon).", "BoltzTraP2, band interpolation and search for valleys (12 atoms, 11 bands, 204 irreducible k-points): 5 s on 4 vCPUs (Intel Xeon).", "Together these used 90 vCPU-minutes."]}}